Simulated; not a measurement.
{"formula": "PtC10N2H10Cl4", "space_group": "C2/m", "property": "spin–orbit splittings at the band edges", "method": {"name": "r²SCAN with spin–orbit coupling", "program": "dft", "known_error": "In our tests on 11 semiconductors with no atom heavier than tellurium, r²SCAN's split-off energies were typically 5% under the measured ones (in Carrier and Wei, arXiv:cond-mat/0403409), while its gaps are usually too narrow, and its spin splittings have had only one test against measurement (Sakano et al., arXiv:1205.3005)."}, "notes": ["The bands, and so the gap, were made self-consistent with spin–orbit coupling, with no atom moved.", "The crystal has an inversion, which with time reversal keeps every level twofold, so no band's spins are split.", "Coordinates of k are in the reciprocal axes of the conventional cell.", "The remaining notes are on the crystal's structure and ground state.", "With spin–orbit coupling a gap in r²SCAN+rVV10 is usually too narrow, so it needn't be nearer the real one than the gap without."], "caution": "The crystal's structure or ground state is in some doubt; see the notes after the results.", "values": {"r²SCAN_gap_without_the_coupling_eV": 0.99, "r²SCAN_gap_with_the_coupling_eV": 0.74, "valence_top_at": "near k = (0.92, 0.42, −0.5)", "conduction_bottom_at": "near k = (0.33, 0, −0.5)", "valence_spin_splitting_meV": 0, "valence_spin_splitting_coefficient_α_eV_Å": 0, "conduction_spin_splitting_meV": 0, "conduction_spin_splitting_coefficient_α_eV_Å": 0}, "structure": {"cell": {"a": 10.11, "b": 11.696, "c": 6.72, "beta": 129.63}, "sites": [["N", "4i", 0.2853, 0, 0.8401], ["H", "4i", 0.2193, 0, 0.6436], ["H", "8j", 0.0542, 0.315, 0.6833], ["H", "8j", 0.208, 0.3236, 0.1532], ["Pt", "2a", 0, 0, 0], ["C", "4i", 0.4557, 0, 0.3607], ["C", "8j", 0.0879, 0.3975, 0.7759], ["C", "8j", 0.1739, 0.3996, 0.0373], ["Cl", "8j", 0.1131, 0.1394, 0.3129]], "relaxed_in": "r²SCAN+rVV10", "starting_structure": "a measured one from the Crystallography Open Database"}, "ground_state": {"method": "r²SCAN+rVV10", "program": "dft", "energy_above_hull_meV_per_atom": 188, "magnetic_order": "none"}, "notes_on_the_results": {"notes": ["Without the coupling, neither edge is a threefold level that lies clear of the other bands, so no split-off energy is given.", "The remaining notes are on the crystal's structure and ground state.", "In our tests on crystals of molecules, so narrow a gap in r²SCAN+rVV10 was typically 25 to 40% narrower than HSE06's."]}, "run_times": {"this_property": ["r²SCAN single point (27 atoms, 36 k-points): 10 s on 4 vCPUs (AMD EPYC).", "r²SCAN single point (27 atoms, 144 k-points): 10 s on 16 vCPUs (AMD EPYC).", "r²SCAN single point with band energies, 3 runs (27 atoms, 36 k-points): from 7 s (bands at 29 k-points) to 15 s (bands at 88 k-points) on 16 vCPUs (AMD EPYC), summing to 30 s.", "r²SCAN+SOC single point with band energies (27 atoms, 36 k-points, with a search for the band edges over many further k-points): 13 s on 16 vCPUs (AMD EPYC).", "Together these used 15 vCPU-minutes."]}}